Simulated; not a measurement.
{"formula": "MgGa3Al2", "space_group": "Cmmm", "property": "electric field gradients and quadrupole couplings", "method": {"name": "r²SCAN", "program": "dft", "known_error": "In our tests on 74 crystals, 83 quadrupole couplings of various elements lay typically 10% from the measured ones, and within 25% four times in five, though small ones can be far off."}, "notes": ["The gradients are for atoms at rest. Vzz is the tensor's principal value of largest size. A coupling is the size of eQVzz/h, for the isotope's tabulated quadrupole moment Q (Stone, IAEA, INDC(NDS)-0833, 2021). A site's number counts its element's sites in the structure's order."], "caution": "Some of these results are doubtful; see the notes after them.", "structure": {"cell": {"a": 4.281, "b": 12.286, "c": 3.927}, "sites": [["Mg", "2a", 0, 0, 0], ["Ga", "2c", 0.5, 0, 0.5], ["Ga", "4j", 0, 0.1689, 0.5], ["Al", "4i", 0, 0.3295, 0]], "relaxed_in": "r²SCAN", "starting_structure": "a calculated one from the Alexandria database"}, "values": {"sites": {"Mg": {"Vzz_1e21_V_per_m2": -0.14, "asymmetry": 0.92, "isotope": "25Mg", "quadrupole_coupling_size_MHz": 0.687, "highest_NQR_line_MHz": 0.184}, "Ga1": {"Vzz_1e21_V_per_m2": -2.8, "asymmetry": 0.16, "isotope": "69Ga", "quadrupole_coupling_size_MHz": 11.6, "highest_NQR_line_MHz": 5.82}, "Ga2": {"Vzz_1e21_V_per_m2": 2.84, "asymmetry": 0.77, "isotope": "69Ga", "quadrupole_coupling_size_MHz": 11.7, "highest_NQR_line_MHz": 6.42}, "Al": {"Vzz_1e21_V_per_m2": -0.29, "asymmetry": 0.97, "Vzz_axis": "along b", "isotope": "27Al", "quadrupole_coupling_size_MHz": 1.03, "highest_NQR_line_MHz": 0.273}}}, "ground_state": {"method": "r²SCAN", "program": "dft", "energy_above_hull_meV_per_atom": 104, "magnetic_order": "none"}, "notes_on_the_results": {"notes": ["At Al, a coarser mesh of k-points changes the gradient by 9%.", "By Löwdin's projections, Al's p orbital along the axis of Vzz holds 0.69 electrons, and the two across it 0.65 each on average. These counts move charge from anions to cations, so they compare only between sites with like neighbours, and to about 0.03 electron. In our tests an imbalance of under 0.2 electron followed the gradient poorly.", "At Mg, Ga1 and Ga2, a coarser mesh of k-points may change the gradient by up to a quarter, or by 0.04 × 10²¹ V/m² where it is small.", "Where the asymmetry is near 1, Vzz's sign and axis say little."]}, "run_times": {"this_property": ["r²SCAN single point with electric field gradients (6 atoms, 3,822 k-points): 13 s on 16 vCPUs (AMD EPYC).", "r²SCAN single point with electric field gradients (6 atoms, 1,872 k-points): 21 s on 4 vCPUs (AMD EPYC).", "r²SCAN single point (6 atoms, 864 k-points): 15 s on 4 vCPUs (AMD EPYC).", "Together these used 5.9 vCPU-minutes."]}}